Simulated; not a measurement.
{"formula": "Ba3Pd7Sn2", "space_group": "R-3m", "property": "optical response and colour of a metal", "method": {"name": "r²SCAN", "program": "dft", "known_error": "In our tests on 21 metals, its reflectance near 633 nm missed the measured one by 4 percentage points in the median, but by 19 to 28 in copper, TiN and AuAl₂, and in an earlier test by 38 in VN."}, "notes": ["The spectrum is that of independent particles, without local fields or spin–orbit coupling. The free electrons' damping isn't calculated, but taken as 0.1 eV. The transitions between bands are smeared by 0.1 eV, and their lifetimes, which would smooth peaks and dips, are left out.", "A reflectance is a flat surface's at normal incidence, and the colour is that of its mirror reflection in daylight. They and ε are means over polarisations. The film is free-standing and has that mean ε, and the sunlight is AM1.5G. The sphere is far smaller than the wavelength, and a value for a range is a mean over photon energy.", "The lowest plasmon is taken as the first energy at which ε₁ rises through zero with an ε₂ under 2, or under 5 if that zero is sharp. The strongest peak of energy loss can lie far higher. Over 8 eV ε₁ often grazes zero, so the plasmon can be many eV wide, and another zero could have counted. Its energy hasn't been tested against measurement."], "values": {"unscreened_plasma_energy_of_free_electrons_eV": 3.17, "least_unscreened_plasma_energy_over_polarisations_eV": 2.55, "polarisation_of_plasmon_and_onset": "along c", "lowest_plasmon_eV": 9.77, "interband_onset_eV": null, "reflectance_percent": {"450 nm": 48, "550 nm": 52, "633 nm": 51, "650 nm": 52}, "permittivity_at_633_nm": {"ε1": 0.21, "ε2": 17}, "interband_ε2": {"0.5 eV": 56, "0.75 eV": 37, "1 eV": 24, "1.25 eV": 18, "1.5 eV": 21, "2 eV": 16, "3 eV": 11, "5 eV": 6.4}, "colour_CIELAB": {"L*": 77, "a*": 0, "b*": 3, "C*": 3}, "sunlight_absorbed_by_an_opaque_piece_percent": 46, "daylight_through_a_10_nm_film_percent": 29, "width_of_hyperbolic_range_eV": 0.0, "absorption_of_a_small_sphere_in_water_um2_per_um3": {"400 to 700 nm": 19, "700 to 1350 nm": 6.1}, "mean_interband_ε2_from_800_to_2500_nm": 28}, "structure": {"cell": {"a": 5.924, "c": 26.246}, "sites": [["Ba", "3a", 0, 0, 0], ["Ba", "6c", 0, 0, 0.1404], ["Pd", "3b", 0, 0, 0.5], ["Pd", "18h", 0.1632, 0.8368, 0.4129], ["Sn", "6c", 0, 0, 0.3309]], "relaxed_in": "r²SCAN", "starting_structure": "a calculated one from the Alexandria database"}, "ground_state": {"method": "r²SCAN", "program": "dft", "energy_above_hull_meV_per_atom": 72, "magnetic_order": "none"}, "notes_on_the_results": {"notes": ["The free electrons' plasma energy is 3.17 eV (2.5 across c and 4.1 along c). The plasmon is given for light polarised along c, where the crystal conducts best. That polarisation's ε₁ first rises through zero at 8.16 eV, but with an ε₂ of 2.4 that is too damped to count as a plasmon. With such a loss a zero counts only if its width is under a fifth of its energy, and this one's width is 4.80 eV. The lowest zero that is sharp, or has little loss, is the plasmon at 9.77 eV.", "For light polarised along c, the ε₂ of the transitions between bands is already over 1 at 0.3 eV, the lowest energy that is looked at, so no onset is given. A clear window, in which it stays under 1 just above the plasmon, is looked for only where the plasmon lies under 5 eV.", "At 633 nm, by axis, ε is 3.0 + 17i across c and −5.4 + 16i along c. Depending on the polarisation, it reflects 48% across c and 58% along c, a contrast of 10 points.", "The absorption of a small sphere of it in water has no strong, clear peak between 0.5 and 5 eV, but rises to 72 μm² per μm³ by 5 eV. The sphere's plasmon needs ε₁ near −3.5 and a small ε₂.", "From 1.01 eV to 2.74 eV, ε₁ is negative for one polarisation and positive for another, and that is the widest of several such stretches. But to count as hyperbolic it has to be larger in size than ε₂ in both, and no such range is 0.05 eV wide. Within that stretch it comes nearest at 1.26 eV, where ε is 6.7 + 18i across c and −8.0 + 21i along c."]}, "run_times": {"this_property": ["r²SCAN single point with independent-particle optics (12 atoms, 256 k-points, 219 bands, k·p interpolation between the k-points): 4.3 min on 4 vCPUs (Intel Xeon)."]}}